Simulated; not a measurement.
{"formula": "SrAu2GeSe4", "space_group": "I222", "property": "electronic permittivity and Born charges", "method": {"name": "HSE06 perturbation theory, with the ions held, on the structure from r²SCAN+rVV10", "program": "dft", "known_error": "In our tests of HSE06 on 19 crystals without moments, the electronic permittivity was typically 2% from the measured one, and at worst 35% too low."}, "notes": ["The indices and the reflectance, at normal incidence, hold well below the gap and above the vibrations, and the polarisability is by Clausius and Mossotti's relation. A single permittivity is a mean over directions, and the single index and the reflectance follow from the mean electronic permittivity. The principal indices are listed lowest first, and the birefringence is their spread.", "Tensors have x along a and y in the plane of a and b, and a Born tensor is that of the atom at its site's listed position, with a row for each direction of the field.", "The structure's stability wasn't tested in HSE06.", "The values leave out spin–orbit coupling."], "caution": "Some of these results are doubtful; see the notes after them.", "values": {"electronic_permittivity": 6.98, "refractive_index": 2.64, "principal_refractive_indices": [2.431, 2.654, 2.824], "birefringence": 0.392, "reflectance_below_the_gap": 0.203, "electronic_polarisability_Å3_per_formula_unit": 33.6, "electronic_permittivity_tensor": [[7.97, 0, 0], [0, 5.91, 0], [0, 0, 7.05]], "born_charges_e": [{"site": "Sr", "mean": 2.76, "tensor": [[2.21, 0, 0], [0, 3.29, 0], [0, 0, 2.76]]}, {"site": "Au", "mean": 0.52, "tensor": [[0.81, 0, -0.19], [0, 0.01, 0], [-0.28, 0, 0.73]]}, {"site": "Ge", "mean": 2.53, "tensor": [[3.2, 0, 0], [0, 2.6, 0], [0, 0, 1.78]]}, {"site": "Se", "mean": -1.58, "tensor": [[-1.76, 0.26, -0.49], [-0.15, -1.48, 0.04], [-0.18, 0.12, -1.5]]}]}, "structure": {"cell": {"a": 6.666, "b": 7.751, "c": 8.175}, "sites": [["Sr", "2a", 0, 0, 0], ["Au", "4h", 0.5, 0.3103, 0], ["Ge", "2d", 0, 0.5, 0], ["Se", "8k", 0.2009, 0.3219, 0.1726]], "relaxed_in": "r²SCAN+rVV10", "starting_structure": "a calculated one, made by putting other elements into a structure from the Materials Project or the Crystallography Open Database and relaxing it with the learned potential PET-OMat"}, "ground_state": {"method": "r²SCAN+rVV10", "program": "dft", "energy_above_hull_meV_per_atom": 33, "magnetic_order": "none"}, "notes_on_the_results": {"notes": ["Those differ slightly, which adds to the error of any difference between the runs, and can by itself fail a check.", "The field's k-mesh was a little too coarse. So HSE06's response is corrected by two thirds of the change that r²SCAN shows from that mesh to a converged one, since HSE06's electronic permittivity changed by about that share in our tests. Uncorrected, the mean electronic permittivity is 6.78.", "Where the gap without exact exchange is narrow or closed, as it is here, HSE06's electronic permittivity can be far off.", "The remaining notes are on the crystal's structure and ground state.", "At its size, the gap in r²SCAN+rVV10 is typically 20 to 40% too narrow, by our tests, and can be under half the real one."]}, "run_times": {"this_property": ["HSE06 single point (8 atoms, 45 k-points): 19 s on 16 vCPUs (AMD EPYC).", "HSE06 DFPT permittivity and Born charges with their ground state (8 atoms, 45 k-points): 13 min on 32 vCPUs (Intel Xeon).", "r²SCAN DFPT permittivity and Born charges with their ground state (8 atoms, 45 k-points): 2.5 min on 4 vCPUs (AMD EPYC).", "r²SCAN DFPT permittivity and Born charges with their ground state (8 atoms, 192 k-points, further k-points of its own for the field's response): 1.8 min on 4 vCPUs (Intel Xeon 6975P-C).", "Together these used 7.3 vCPU-hours."]}}